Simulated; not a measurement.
{"formula": "CuC3N3H4Br", "space_group": "P-1", "property": "spin–orbit splittings at the band edges", "method": {"name": "r²SCAN with spin–orbit coupling", "program": "dft", "known_error": "In our tests on 11 semiconductors with no atom heavier than tellurium, r²SCAN's split-off energies were typically 5% under the measured ones (in Carrier and Wei, arXiv:cond-mat/0403409), while its gaps are usually too narrow, and its spin splittings have had only one test against measurement (Sakano et al., arXiv:1205.3005)."}, "notes": ["The bands, and so the gap, were made self-consistent with spin–orbit coupling, with no atom moved.", "The crystal has an inversion, which with time reversal keeps every level twofold, so no band's spins are split.", "Coordinates of k are in the reciprocal axes of the conventional cell.", "The remaining notes are on the crystal's structure and ground state.", "r²SCAN binds monovalent Cu in halides too weakly against divalent Cu and the metal, by 0.3 to 0.5 eV for each Cu atom in our tests against measurement. So it makes the real CuCl, CuBr and CuI unstable, and halides with less Cu too stable.", "r²SCAN+rVV10 puts Cu's and Ag's filled d levels too high, so such a compound's gap is typically 0.6 to 1.1 eV too narrow, and can close."], "structure": {"cell": {"a": 6.063, "b": 6.665, "c": 7.411, "alpha": 83.05, "beta": 71.29, "gamma": 86.72}, "sites": [["Cu", "2i", 0.0165, 0.2598, 0.4766], ["C", "2i", 0.2836, 0.8064, 0.7632], ["C", "2i", 0.3447, 0.1275, 0.6948], ["C", "2i", 0.4446, 0.0528, 0.0899], ["N", "2i", 0.1667, 0.8753, 0.6461], ["N", "2i", 0.2047, 0.0816, 0.6033], ["N", "2i", 0.3982, 0.9595, 0.7964], ["H", "2i", 0.291, 0.6523, 0.8252], ["H", "2i", 0.282, 0.9807, 0.1777], ["H", "2i", 0.4135, 0.2749, 0.6895], ["H", "2i", 0.4101, 0.2125, 0.0547], ["Br", "2i", 0.2244, 0.5438, 0.2511]], "relaxed_in": "r²SCAN+rVV10", "starting_structure": "a measured one from the Crystallography Open Database"}, "values": {"r²SCAN_gap_without_the_coupling_eV": 2.5, "r²SCAN_gap_with_the_coupling_eV": 2.49, "valence_top_at": "zone-boundary point k = (0.5, 0.5, 0.5)", "conduction_bottom_at": "zone-boundary point k = (0.5, 0, 0.5)", "valence_spin_splitting_meV": 0, "valence_spin_splitting_coefficient_α_eV_Å": 0, "conduction_spin_splitting_meV": 0, "conduction_spin_splitting_coefficient_α_eV_Å": 0}, "ground_state": {"method": "r²SCAN+rVV10", "program": "dft", "energy_above_hull_meV_per_atom": 232, "magnetic_order": "none"}, "notes_on_the_results": {"notes": ["Without the coupling, neither edge is a threefold level that lies clear of the other bands, so no split-off energy is given."]}, "run_times": {"this_property": ["r²SCAN single point (24 atoms, 36 k-points): 13 s on 4 vCPUs (AMD EPYC).", "r²SCAN single point (24 atoms, 144 k-points): 15 s on 16 vCPUs (AMD EPYC).", "r²SCAN single point with band energies, 2 runs (24 atoms, 36 k-points): 8 s (bands at 67 k-points) and 13 s (bands at 155 k-points) on 16 vCPUs (AMD EPYC).", "r²SCAN+SOC single point with band energies (24 atoms, 36 k-points, with a search for the band edges over many further k-points): 13 s on 16 vCPUs (AMD EPYC).", "Together these used 14 vCPU-minutes."]}}